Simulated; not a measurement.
{"formula": "Zr2Au2InAl", "space_group": "Pm", "property": "Mössbauer parameters", "of": {"nucleus": "197Au"}, "method": {"name": "r²SCAN", "program": "dft", "known_error": "Those of linear gold(I) were 11 to 38% too small, and those of square-planar gold(III) up to 1.9 mm/s off, most of all where the measured one is near zero."}, "notes": ["Spin–orbit coupling is left out, which can move the gradients at and beside Au and In. In our tests it moved some heavy elements' by next to nothing, and Bi's in Bi₂Se₃ by over half.", "Where the asymmetry is near 1, the signs and Vzz's axis say little.", "The line was fitted to shifts from −1.47 to +2.45 mm/s, so one outside that range may be further off.", "The remaining notes are on the crystal's structure and ground state.", "In an intermetallic compound, boride, carbide or silicide of a transition metal, the gap in r²SCAN can be too wide as well as too narrow.", "With spin–orbit coupling a gap in r²SCAN is usually too narrow, so it needn't be nearer the real one than the gap without."], "caution": "The crystal's structure or ground state is in some doubt; see the notes after the results.", "values": {"sites": {"Au1": {"isomer_shift_mm_per_s": null, "quadrupole_splitting_mm_per_s": 0.83, "Vzz_1e21_V_per_m2": 7.81, "asymmetry": 0.08, "Vzz_axis": "along a (along its bonds to In and Zr)"}, "Au2": {"isomer_shift_mm_per_s": null, "quadrupole_splitting_mm_per_s": 0.79, "Vzz_1e21_V_per_m2": 7.41, "asymmetry": 0.0, "Vzz_axis": "along c (along its bonds to In and Zr)"}, "Au3": {"isomer_shift_mm_per_s": null, "quadrupole_splitting_mm_per_s": -0.94, "Vzz_1e21_V_per_m2": -7.81, "asymmetry": 0.91, "Vzz_axis": "along b"}, "Au4": {"isomer_shift_mm_per_s": null, "quadrupole_splitting_mm_per_s": 0.14, "Vzz_1e21_V_per_m2": 1.29, "asymmetry": 0.12, "Vzz_axis": "at 53° to its shortest bond (to In)"}, "Au5": {"isomer_shift_mm_per_s": null, "quadrupole_splitting_mm_per_s": 0.77, "Vzz_1e21_V_per_m2": 7.25, "asymmetry": 0.01, "Vzz_axis": "along c (along its bonds to In and Zr)"}, "Au6": {"isomer_shift_mm_per_s": null, "quadrupole_splitting_mm_per_s": -0.68, "Vzz_1e21_V_per_m2": -6.41, "asymmetry": 0.09, "Vzz_axis": "along c (along its bonds to Al and Zr)"}, "Au7": {"isomer_shift_mm_per_s": null, "quadrupole_splitting_mm_per_s": 0.95, "Vzz_1e21_V_per_m2": 7.74, "asymmetry": 1.0}, "Au8": {"isomer_shift_mm_per_s": null, "quadrupole_splitting_mm_per_s": -0.91, "Vzz_1e21_V_per_m2": -7.7, "asymmetry": 0.87, "Vzz_axis": "at 25° to its shortest bond (to Al)"}}}, "structure": {"cell": {"a": 11.048, "b": 4.511, "c": 11.053, "beta": 109.47}, "sites": [["Zr", "1a", 0, 0, 0], ["Zr", "1a", 0.2465, 0, 0.7413], ["Zr", "1a", 0.494, 0, 0.4934], ["Zr", "1a", 0.7419, 0, 0.2441], ["Zr", "1b", 0.1207, 0.5, 0.3719], ["Zr", "1b", 0.3707, 0.5, 0.121], ["Zr", "1b", 0.6247, 0.5, 0.8705], ["Zr", "1b", 0.8672, 0.5, 0.6168], ["Au", "1a", 0.2507, 0, 0.4938], ["Au", "1a", 0.493, 0, 0.2493], ["Au", "1a", 0.755, 0, 0.0027], ["Au", "1a", 0.9955, 0, 0.7447], ["Au", "1b", 0.1228, 0.5, 0.129], ["Au", "1b", 0.3725, 0.5, 0.8611], ["Au", "1b", 0.6134, 0.5, 0.6128], ["Au", "1b", 0.8615, 0.5, 0.3621], ["In", "1a", 0.4967, 0, 0.9944], ["In", "1a", 0.745, 0, 0.7453], ["In", "1a", 0.994, 0, 0.4925], ["In", "1b", 0.1223, 0.5, 0.8717], ["Al", "1a", 0.2461, 0, 0.2469], ["Al", "1b", 0.3713, 0.5, 0.6181], ["Al", "1b", 0.6177, 0.5, 0.3686], ["Al", "1b", 0.8724, 0.5, 0.1218]], "relaxed_in": "r²SCAN", "starting_structure": "a calculated one from the Open Quantum Materials Database"}, "ground_state": {"method": "r²SCAN", "program": "dft", "energy_above_hull_meV_per_atom": 16, "magnetic_order": "none"}, "notes_on_the_results": {"notes": ["The parameters are for atoms at rest. Velocities are for the γ ray of 77.3 keV. The splitting has the sign of eQVzz, for the ground level's tabulated quadrupole moment Q of +547 mb (Stone, IAEA, INDC(NDS)-0833, 2021). A site's number counts its element's sites in the structure's order.", "At Au1 the isomer shift comes out as +6.22 mm/s.", "At Au2 the isomer shift comes out as +6.20 mm/s.", "At Au3 the isomer shift comes out as +6.07 mm/s.", "At Au4 the isomer shift comes out as +5.72 mm/s.", "At Au5 the isomer shift comes out as +6.18 mm/s.", "At Au6 the isomer shift comes out as +5.90 mm/s.", "At Au7 the isomer shift comes out as +6.09 mm/s.", "At Au7 the asymmetry is so near 1 that the quadrupole splitting and Vzz have no sign.", "At Au8 the isomer shift comes out as +6.07 mm/s.", "By Löwdin's projections in the DFT code, Au1's d orbitals hold 9.41 electrons, and dxy + dx²−y² − (dxz + dyz)/2 − dz² is +0.01, with z along the axis of Vzz; Au3's d orbitals hold 9.42 electrons, and dxy + dx²−y² − (dxz + dyz)/2 − dz² is −0.01, with z along the axis of Vzz; Au7's d orbitals hold 9.42 electrons, and dxy + dx²−y² − (dxz + dyz)/2 − dz² is −0.01, with z along the axis of Vzz. These counts move charge from anions to cations, so they compare only between sites with like neighbours, and to about 0.03 electron. A positive imbalance makes Vzz more positive, but uneven p orbitals, which aren't counted, often outweigh it.", "The isomer shift is against a source in Pt, from the density at the nucleus by a straight line that is fitted to the measured shifts of 12 sites. It misses those by nearly a fifth of their range, so the shift isn't given as a value.", "The remaining notes are on the crystal's structure and ground state.", "The ground state's band edges weren't searched for again with spin–orbit coupling, so its gap with that may be too wide."]}, "run_times": {"this_property": ["r²SCAN single point with electric field gradients (24 atoms, 72 k-points): 76 s on 4 vCPUs (Intel Xeon).", "r²SCAN single point (24 atoms, 72 k-points): 57 s on 16 vCPUs (Intel Xeon).", "Together these used 20 vCPU-minutes."]}}